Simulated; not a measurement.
{"formula": "Th2CoAu", "space_group": "P2_1/m", "property": "optical response and colour of a metal", "method": {"name": "r²SCAN", "program": "dft", "known_error": "In our tests on 21 metals, its reflectance near 633 nm missed the measured one by 4 percentage points in the median, but by 19 to 28 in copper, TiN and AuAl₂, and in an earlier test by 38 in VN."}, "notes": ["The spectrum is that of independent particles, without local fields or spin–orbit coupling. The free electrons' damping isn't calculated, but taken as 0.1 eV. The transitions between bands are smeared by 0.1 eV, and their lifetimes, which would smooth peaks and dips, are left out.", "A reflectance is a flat surface's at normal incidence, and the colour is that of its mirror reflection in daylight. They and ε are means over polarisations. The film is free-standing and has that mean ε, and the sunlight is AM1.5G. The sphere is far smaller than the wavelength, and a value for a range is a mean over photon energy.", "r²SCAN puts the filled d bands of Au too high, so any transitions from them begin too low, in a true metal by some tenths of an eV.", "The lowest plasmon is taken as the first energy at which ε₁ rises through zero with an ε₂ under 2, or under 5 if that zero is sharp. The strongest peak of energy loss can lie far higher. Over 8 eV ε₁ often grazes zero, so the plasmon can be many eV wide, and another zero could have counted. Its energy hasn't been tested against measurement."], "values": {"unscreened_plasma_energy_of_free_electrons_eV": 3.91, "least_unscreened_plasma_energy_over_polarisations_eV": 3.6, "polarisation_of_plasmon_and_onset": "in the direction in which the crystal conducts best", "lowest_plasmon_eV": 13.18, "interband_onset_eV": null, "reflectance_percent": {"450 nm": 60, "550 nm": 60, "633 nm": 61, "650 nm": 61}, "permittivity_at_633_nm": {"ε1": -5.2, "ε2": 24}, "interband_ε2": {"0.5 eV": 108, "0.75 eV": 60, "1 eV": 43, "1.25 eV": 33, "1.5 eV": 28, "2 eV": 24, "3 eV": 12, "5 eV": 7.2}, "plasmonic_quality_−ε1/ε2_at_633_nm": 0.21, "colour_CIELAB": {"L*": 82, "a*": 0, "b*": 1, "C*": 1}, "sunlight_absorbed_by_an_opaque_piece_percent": 35, "daylight_through_a_10_nm_film_percent": 19, "width_of_hyperbolic_range_eV": 0.0, "absorption_of_a_small_sphere_in_water_um2_per_um3": {"400 to 700 nm": 15, "700 to 1350 nm": 4.4}, "mean_interband_ε2_from_800_to_2500_nm": 49}, "structure": {"cell": {"a": 5.913, "b": 4.241, "c": 8.103, "beta": 110.67}, "sites": [["Th", "2e", 0.2155, 0.25, 0.1601], ["Th", "2e", 0.249, 0.25, 0.7234], ["Co", "2e", 0.6908, 0.25, 0.039], ["Au", "2e", 0.688, 0.25, 0.5389]], "relaxed_in": "r²SCAN", "starting_structure": "a guess, made by putting other elements into another crystal's structure, and relaxing or resizing it with learned potentials"}, "ground_state": {"method": "r²SCAN", "program": "dft", "energy_above_hull_meV_per_atom": 0, "magnetic_order": "none"}, "notes_on_the_results": {"notes": ["The free electrons' plasma energy is 3.91 eV (4.1 at 54° from a, 4.0 along b and 3.6 at 34° from c). The plasmon is given for light polarised in the direction in which the crystal conducts best. With the transitions between bands, the lowest plasmon lies at 13.18 eV, where that polarisation's ε₁ rises through zero and ε₂, with the free electrons' part, is 0.75.", "For light polarised in the direction in which the crystal conducts best, the ε₂ of the transitions between bands is already over 1 at 0.3 eV, the lowest energy that is looked at, so no onset is given. A clear window, in which it stays under 1 just above the plasmon, is looked for only where the plasmon lies under 5 eV.", "At 633 nm, depending on the polarisation, the reflectance runs from 60 to 63%, a contrast of 3 points.", "The absorption of a small sphere of it in water has no strong, clear peak between 0.5 and 5 eV, but rises to 70 μm² per μm³ by 5 eV. The sphere's plasmon needs ε₁ near −3.5 and a small ε₂."]}, "run_times": {"this_property": ["r²SCAN single point with independent-particle optics (8 atoms, 324 k-points, 173 bands, k·p interpolation between the k-points): 3.1 min on 4 vCPUs (Intel Xeon)."]}}